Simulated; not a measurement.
{"conductor": "RuAl (CsCl type)", "boundary": "Σ3 (112)[1-10] symmetric tilt boundary", "disorientation_deg": 60, "series": ["The resistance of grain boundaries in RuAl (CsCl type): symmetric tilt about [1-10]", "The resistance of grain boundaries in RuAl (CsCl type): symmetric tilt about [-111]", "The resistance of grain boundaries in RuAl (CsCl type): the misorientation of the (111) twin, on other planes through [1-10]", "The resistance of the Σ3 (112)[1-10] symmetric tilt boundary in cubic conductors"], "method": "Landauer transmission at zero bias between two semi-infinite perfect crystals, from plane-wave PAW DFT in our DFT code, in r²SCAN, PBEsol and LAK (the meta-GGA of Lebeda, Aschebrock and Kümmel), all on one structure. The junction's potential comes from a slab of 78 atoms, with about 15 Å or more of each crystal, k-points that span 38 Å or more, a Gaussian smearing of 0.1 eV and no search for lower electronic states. The program then solved that slab again with Fermi–Dirac occupations at 300 K, on k-points that it chose for an error of 1% in the resistance (171 inequivalent ones in r²SCAN, where the table of runs counts the first run's). Each crystal's potential comes from a bulk run of its own. The plane waves fade out smoothly around 450 eV in r²SCAN, 360 eV in PBEsol and 570 eV in LAK. The conductance per area, G, is averaged over the electrons' energies at 300 K, with the atoms at rest, and is summed over 536 inequivalent k-points in r²SCAN, which the program refined. With G₁ and G₂ the perfect crystals' ballistic conductances, the specific resistance is 1/G − (1/G₁ + 1/G₂)/2, a formula that takes the arriving electrons' directions to be randomised. 1 fΩ m² is 10⁻¹⁵ Ω m².", "structure_found_by": "The clean boundary is flat, ordered and at 0 K. 1,492 trials on interatomic potentials, ranked by the learned potential PET-MAD, proposed its forms, at the crystal's own composition. r²SCAN relaxed the best in a periodic bicrystal, whose boundaries are about 14 Å apart, and this is the lowest that ended soundly, or the simplest that ties with it. It was then set between two perfect crystals at r²SCAN's lattice, which were held at the offset of that bicrystal's grains, and r²SCAN relaxed the 18 Å between them again, in a slab with about 7 Å or more of each.", "tests": "On 15 ordered grain boundaries in 11 conductors, 25 Å of each crystal in the slab changed the resistance by at most 0.5%. Relaxing a region about 10 Å thicker around each of those boundaries changed its resistance by at most 2%. As a second code, SIESTA with TBtrans repeated 200 of our smaller ordered boundaries in PBEsol, on the same structures and by the same formula. Of those, 95 had a guest, and 183 were drawn at random. It gave no result on 2 more. Our DFT code's whole resistance differed from SIESTA's by a median 1.3%, and by at most 20%.", "lab_check": "We found no usable measurement of the resistance of a boundary or fault in such a compound. On elemental metals' clean boundaries this method missed its lab check, as in earlier studies, since real polycrystals resisted up to several times as much.", "results": {"r²SCAN": {"specific_resistance_fOhm_m2": 0.655, "conductance_per_fOhm_m2": 0.7213, "perfect_crystal's_ballistic_conductance_per_fOhm_m2": 1.37, "percent_of_channels_reflected": 47.2, "program's_estimate_of_the_k_sum's_error_in_the_conductance_percent": 0.7}, "PBEsol": {"specific_resistance_fOhm_m2": 0.622, "conductance_per_fOhm_m2": 0.7388, "perfect_crystal's_ballistic_conductance_per_fOhm_m2": 1.37, "percent_of_channels_reflected": 46.0, "program's_estimate_of_the_k_sum's_error_in_the_conductance_percent": 0.7}, "LAK": {"specific_resistance_fOhm_m2": 0.698, "conductance_per_fOhm_m2": 0.6988, "perfect_crystal's_ballistic_conductance_per_fOhm_m2": 1.36, "percent_of_channels_reflected": 48.8, "program's_estimate_of_the_k_sum's_error_in_the_conductance_percent": 0.7}}, "range_across_methods_as_percent_of_their_mean": 11.5, "resistivity_that_one_such_boundary_across_a_line_every_10_nm_would_add_uOhm_cm": {"r²SCAN": 6.55, "PBEsol": 6.22, "LAK": 6.98}, "copper_calculated_likewise": {"boundary": "Σ5 (210)[001] symmetric tilt boundary", "specific_resistance_fOhm_m2": {"r²SCAN": 0.142, "PBEsol": 0.14, "LAK": 0.146}, "this_boundary's_over_that": {"r²SCAN": 4.6, "PBEsol": 4.4, "LAK": 4.8}}, "the_boundary": {"about": "In r²SCAN, for the clean boundary in the periodic bicrystal. A bond joins unlike atoms within 3.23 Å. An atom is disturbed if its neighbours lie, as a root mean square, over a tenth of the shortest bond from their places in either grain.", "lattice_constants_A": [2.983, 2.983, 2.983], "energy_J_m2": 0.633, "excess_volume_A3_per_A2": 0.14, "repeat's_area_A2": 21.8, "the_boundary's_plane_is": "a mirror", "disturbed_atoms_per_nm2": 27.5, "net_bonds_missing_per_nm2": 9.2, "shortest_distances_A": {"bicrystal": {"Al–Al": 2.72, "Al–Ru": 2.53, "Ru–Ru": 2.51}, "bulk": {"Al–Al": 2.98, "Al–Ru": 2.58, "Ru–Ru": 2.98}}}, "its_electrons": {"method": "r²SCAN", "percent_reflected_at_0.15_eV_below_the_Fermi_level_at_it_and_0.15_eV_above": [47, 47, 46], "least_and_most_Bader_charge_e": {"between_the_crystals": {"Al": [1.98, 2.12], "Ru": [-2.25, -1.67]}, "in_the_lower_crystal": {"Al": 2.12, "Ru": -2.12}}}, "structure": {"repeat_in_the_plane_A": [[4.2186, 0.0, 0.0], [0.0, 5.1668, 0.0]], "lower_crystal": {"fills_the_heights_below_A": 4.332, "vectors_A": [[4.2186, 0.0, 0.0], [0.0, 5.1668, 0.0], [-2.1093, 1.7223, 1.2178]], "atoms_A": [["Ru", 3.164, 3.445, 3.723], ["Al", 3.164, 4.306, 6.158]]}, "atoms_between_A": [["Al", 1.055, 2.578, 4.937], ["Ru", 1.055, -0.003, 4.94], ["Al", 3.164, 4.307, 6.163], ["Ru", 3.164, 1.723, 6.161], ["Al", 1.055, 0.847, 7.374], ["Ru", 1.055, 3.43, 7.369], ["Ru", 3.164, -0.001, 8.601], ["Al", 3.164, 2.589, 8.611], ["Al", 1.055, 4.293, 9.789], ["Ru", 1.055, 1.715, 9.802], ["Al", 3.164, 0.898, 11.015], ["Ru", 3.164, 3.489, 11.078], ["Al", 1.055, 2.596, 12.174], ["Ru", 1.055, 0.032, 12.279], ["Al", 3.164, 4.212, 13.534], ["Ru", 3.164, 1.646, 13.534], ["Ru", 1.055, 0.032, 14.79], ["Al", 1.055, 2.596, 14.895], ["Ru", 3.164, 3.489, 15.991], ["Al", 3.164, 0.898, 16.054], ["Ru", 1.055, 1.715, 17.267], ["Al", 1.055, 4.293, 17.28], ["Al", 3.164, 2.589, 18.458], ["Ru", 3.164, -0.001, 18.468], ["Ru", 1.055, 3.43, 19.7], ["Al", 1.055, 0.847, 19.695], ["Al", 3.164, 4.307, 20.905], ["Ru", 3.164, 1.723, 20.908], ["Al", 1.055, 2.578, 22.132], ["Ru", 1.055, -0.003, 22.129]], "upper_crystal": {"fills_the_heights_above_A": 22.737, "vectors_A": [[-4.2186, 0.0, 0.0], [0.0, -5.1668, 0.0], [2.1093, -1.7223, 1.2178]], "atoms_A": [["Ru", 1.055, 1.722, 17.257], ["Al", 1.055, 0.861, 19.693]]}}, "run_times": ["r²SCAN relaxation between two leads, in our DFT code (54 atoms): 11 s on one H200.", "r²SCAN transmission in our DFT code (78 atoms): 89 s on one H200.", "PBEsol transmission in our DFT code (78 atoms): 83 s on one H200.", "LAK transmission in our DFT code (78 atoms): 99 s on one H200."]}